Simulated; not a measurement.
{"formula": "AlAsO4", "space_group": "P3_121", "property": "point defect", "of": {"defect": "N on O's site", "site": ["O", "6c", 0.1178, 0.7138, 0.7866]}, "method": {"name": "HSE06 supercell at one k-point, with the atoms held where r²SCAN left them after a search in PBEsol, and corrected for its size", "program": "VASP 6.6.1, with our DFT code for the band gap and the permittivities, and pydefect 0.10.1 for the correction", "known_error": "Only two deep acceptors' levels were checked, which were 0.06 and 0.13 eV deeper than measured."}, "notes": ["Each charge's spin was chosen in PBEsol, at a k-point that splits degenerate levels, so a higher one may be the true one. Only the nearest neighbours are listed, so longer bonds may be left out.", "The remaining notes are on the crystal's structure and ground state.", "The gap in r²SCAN is typically 20 to 30% too narrow, by our tests."], "caution": "Some of these results are doubtful; see the notes after them.", "structure": {"cell": {"a": 5.035, "c": 11.265}, "sites": [["Al", "3a", 0.4576, 0, "1/3"], ["As", "3b", 0.4557, 0, "5/6"], ["O", "6c", 0.1087, 0.7019, 0.2809], ["O", "6c", 0.1178, 0.7138, 0.7866]], "relaxed_in": "r²SCAN", "starting_structure": "a measured one from the Crystallography Open Database"}, "values": {"host_band_gap_eV": 6.28, "stable_charges": [1, 0, -1], "transition_levels": [{"charges": "+1/0", "above_valence_band_eV": 1.41, "below_conduction_band_eV": 4.87}, {"charges": "0/-1", "above_valence_band_eV": 3.67, "below_conduction_band_eV": 2.61}]}, "ground_state": {"method": "r²SCAN", "program": "our DFT code", "energy_above_hull_meV_per_atom": 0, "magnetic_order": "none"}, "notes_on_the_results": {"notes": ["Charges from +1 to −1 were calculated, in a supercell of 72 atoms whose images lie 10.1 Å apart. There, at one k-point, VASP relaxed nine defect structures with PBEsol, and then, with r²SCAN, the best at each charge that the defect held. A relaxation stops, often at its first step in the second functional, once it is predicted to gain under 4 meV more in the first or 8 meV in the second, and that gain is counted. One that runs out of steps may have up to 50 meV left. The size correction (after Kumagai and Oba) uses a static permittivity of 4.9 to 5.0 by axis. Of two sites it is on the one that is lowest at a charge of −1, by 0.02 eV in PBEsol. Its other charges were started only there, and on another site its levels may differ.", "VASP then ran HSE06 on three of the defect's structures and on the perfect cell, with the atoms held. Those are the states that were stable in r²SCAN or might become so, and the hybrid hasn't tested any other charge. The valence-band top is the perfect cell's highest level, moved by r²SCAN's step from its k-point to the true top, and the gap of 6.3 eV is HSE06's by our DFT code.", "As the Fermi level rises through the gap, the defect's charge goes from +1 to 0, then −1. (+1/0) lies 1.41 eV above the valence-band top and 4.87 eV below the conduction-band bottom. (0/−1) lies 3.67 eV above the valence-band top and 2.61 eV below the conduction-band bottom.", "Counting from the valence-band top, the study from r²SCAN's energies, in the same gap, has (+1/0) at 1.45 eV; (0/−1) at 3.67 eV.", "At a charge of −1, it has 1 As at 1.68 Å and 1 Al at 1.77 Å, where O had 1 As at 1.67 Å and 1 Al at 1.75 Å, and lies 0.3 Å off the site. At a charge of 0, with one unpaired electron and 87% of the atoms' spin on one N, it has 1 As at 1.76 Å and 1 Al at 1.86 Å, where O had 1 As at 1.67 Å and 1 Al at 1.75 Å. At a charge of +1, with two unpaired electrons and 86% of the atoms' spin on one N, it has 1 As at 1.86 Å and 1 Al at 1.96 Å, where O had 1 As at 1.67 Å and 1 Al at 1.75 Å.", "HSE06 often makes so wide a gap too narrow, by a few tenths of an eV or, in the widest, by over 2 eV, so levels may lie further from one edge or both than is given, and one just inside the true gap may be missed."]}, "run_times": {"this_property": ["Our DFT code, r²SCAN single point (18 atoms, 50 k-points): 6 s on 4 vCPUs (Intel Xeon).", "Our DFT code, HSE06 single point with band energies (18 atoms, 36 k-points, bands at 1 k-point): 31 s on 16 vCPUs (Intel Xeon).", "Our DFT code, r²SCAN single point with band energies (18 atoms, 72 k-points, bands at 4 k-points): 9 s on 4 vCPUs (Intel Xeon).", "Our DFT code, r²SCAN DFPT Γ-point phonons, permittivity and Born charges with their ground state (18 atoms, 50 k-points, 72-point k-mesh for the field's response in a reduced basis): 7.9 min on 16 vCPUs (Intel Xeon).", "pydefect, finite-size charge corrections, 10 runs: 2 to 4 s each on 4 vCPUs, summing to 24 s.", "Its runs, timed or not, include those on the perfect crystal, and the semilocal search for the defect's structures."]}}